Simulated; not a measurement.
{"formula": "NdPt2Si2", "space_group": "P4/nmm", "property": "relaxed structure and formation energy", "method": {"name": "r²SCAN", "program": "our DFT code", "known_error": "On compounds of trivalent lanthanides with 4f in the core in our tests, it missed measured volumes by 1.5% and five formation enthalpies by 0.1 eV per atom on average. Its competing phases and elements may have used one too. Put on one zero, their energies agreed within 0.13 meV per atom in nine of ten, but about one magnetic run in fifty ended in another state."}, "notes": ["A learned potential took the relaxation's first steps, and DFT finished it. No distortion of lower symmetry was looked for, except any that an order of spins or orbitals brings, so the crystal may be unstable against one.", "The values with spin–orbit coupling rest on a further run, with no atom moved. All the others leave it out. In our tests on six compounds, our DFT code and VASP differed by 0.01 eV per atom on average in the coupling's effect on the formation energy. The coupling's change in the states at the Fermi level is from a coarse mesh of k-points, which in our tests left it up to 0.06 per eV per atom off.", "The hull is built from a list of measured and predicted phases of these elements, in the same method. Most of those were relaxed by a learned potential and then loosely by DFT, which in a few left the potential's cell as it was.", "The states at the Fermi level are averaged over about 0.1 eV.", "A label such as Pt1 counts that element's sites, in the structure's order.", "The formation energy is relative to double hcp Nd, fcc Pt and diamond Si.", "Nd is calculated as trivalent, with its 4f electrons held in the core, so their moment and levels are left out. Its PAW file is pslibrary's, regenerated with an added f projector that was set by agreement with VASP.", "Holding 4f in the core leaves false steps in formation energy from one lanthanide to the next. The energy above the hull mostly cancels these steps. A frozen 4f shell overstates the lanthanides' contraction. In our r²SCAN tests against measured cells, insulators' volumes were typically 2% too large with Pr or Nd and 1 to 2% too small with Dy to Tm, against 0.5% too large with Y, La or Lu.", "Its values with spin–orbit coupling are our DFT code's without it, plus the changes that VASP finds in r²SCAN, since our DFT code can't add it with our PAW files that hold 4f electrons in the core."], "values": {"formation_energy_eV_per_atom": -1.186, "energy_above_hull_meV_per_atom": 0, "band_gap_eV": 0.0, "states_at_fermi_level_per_eV_per_atom": 0.45, "unenhanced_sommerfeld_coefficient_mJ_per_K2_per_mol_of_atoms": 1.07, "density_g_per_cm3": 11.03, "volume_Å3_per_atom": 17.78, "magnetic_order_without_4f_moments": "none", "formation_energy_with_spin_orbit_eV_per_atom": -1.158, "band_gap_with_spin_orbit_eV": 0.0, "states_at_fermi_level_with_spin_orbit_per_eV_per_atom": 0.46, "dimensions_of_bonding": 3, "is_polar": false, "nearest_neighbours_Å": {"Pt–Si": 2.44, "Nd–Si": 3.21}, "neighbours": {"Nd": "8 Si (4 at 3.21 and 4 at 3.25 Å) and 8 Pt (4 at 3.25 and 4 at 3.29 Å) [1 more Si at 3.79 Å]", "Pt1": "4 Si at 2.49 Å, 4 Pt at 3.01 Å and 4 Nd at 3.29 Å", "Pt2": "5 Si at 2.44 Å and 4 Nd at 3.25 Å", "Si1": "4 Pt at 2.44 Å, 4 Si at 3.01 Å and 4 Nd at 3.21 Å", "Si2": "5 Pt (1 at 2.44 and 4 at 2.49 Å) and 4 Nd at 3.25 Å [1 more Nd at 3.79 Å]"}, "lowest_mixture_of_other_formulas": [{"formula": "Nd2Pt3Si5", "space_group": "Ibam", "share_of_atoms": 0.414, "formation_energy_eV_per_atom": -1.048, "structure_is_by_analogy": true}, {"formula": "Nd2Pt7Si4", "space_group": "Pnma", "share_of_atoms": 0.359, "formation_energy_eV_per_atom": -1.086, "structure_is_by_analogy": true}, {"formula": "Nd3Pt4Si4", "space_group": "Immm", "share_of_atoms": 0.228, "formation_energy_eV_per_atom": -1.199, "structure_is_from": "Alexandria"}], "energy_above_that_mixture_meV_per_atom": -90}, "structure": {"origin_choice": 2, "cell": {"a": 4.255, "c": 9.818}, "sites": [["Nd", "2c", 0.25, 0.25, 0.2554], ["Pt", "2a", 0.75, 0.25, 0], ["Pt", "2c", 0.25, 0.25, 0.6208], ["Si", "2b", 0.75, 0.25, 0.5], ["Si", "2c", 0.25, 0.25, 0.8691]], "relaxed_in": "r²SCAN", "before_relaxation": {"source": "a calculated one from the Materials Project", "space_group": "P4/nmm", "origin_choice": 2, "cell": {"a": 4.256, "c": 9.835}, "sites": [["Nd", "2c", 0.25, 0.25, 0.2559], ["Pt", "2a", 0.75, 0.25, 0], ["Pt", "2c", 0.25, 0.25, 0.6213], ["Si", "2b", 0.75, 0.25, 0.5], ["Si", "2c", 0.25, 0.25, 0.8694]]}}, "measured": ["The measured magnetic order is antiferromagnetic, on a single crystal, at low temperature (Falkowski et al., Physical Review B, 2020). The calculation holds the 4f electrons of Nd in the core, and so leaves out their moments.", "The measured Néel temperature is 1.5 K, on a single crystal (Falkowski et al., Physical Review B, 2020). The calculation holds the 4f electrons of Nd in the core, and so leaves out their moments.", "A real order can be non-collinear, or repeat over a longer distance than any of the few arrangements that are calculated."], "notes_on_the_results": {"notes": ["Learned potentials relaxed some other structures of this formula and put them higher, and DFT didn't calculate them. The nearest is in space group I4/mmm, and is estimated to lie about 70 meV per atom higher.", "The relaxed crystal is itself among the listed phases, one from the Materials Project, and the Materials Project or the COD lists a sample in its space group.", "No lower state came from starting with parallel or opposed spins."]}, "run_times": {"relaxation_and_ground_state": ["The learned potential PET-OMat, first guess at the structure, which DFT may not use (10 atoms): 7 s on 4 vCPUs (AMD EPYC).", "Our DFT code, r²SCAN single point, 9 runs (10 atoms): from 9 s (196 k-points, light settings) to 19 s (486 k-points) on 4 vCPUs, summing to 2.0 min.", "Our DFT code, r²SCAN single point, 3 runs (20 atoms, spin-polarised, light settings): from 10 s (98 k-points) to 17 s (108 k-points) on 16 vCPUs (AMD EPYC), summing to 40 s.", "Our DFT code, r²SCAN relaxation (10 atoms, 216 k-points, 4 steps): 12 s on 4 vCPUs (AMD EPYC).", "Our DFT code, r²SCAN relaxation (10 atoms, 486 k-points, 4 steps): 11 s on 16 vCPUs (AMD EPYC).", "Our DFT code, r²SCAN single point with band energies (10 atoms, 256 k-points, bands at 126 k-points): 9 s on 16 vCPUs (AMD EPYC)."]}}